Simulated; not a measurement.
{"formula": "Bi2Ru2O7", "space_group": "Fd-3m", "property": "orbital make-up of the electronic states", "method": {"name": "r²SCAN, with Löwdin's projections of the states", "program": "our DFT code", "known_error": "In our tests on 61 crystals, our DFT code and VASP agreed within 0.05 eV on a centre and 1 point on a share nine times in ten, but another choice of orbitals often changes a share by 10 to 60% of itself, and typically moves a centre by 0.1 eV, or by 0.3 for an early metal's d and 0.7 for a metal's p."}, "notes": ["Our DFT code projects the states on free atoms' orbitals, made orthogonal by Löwdin's method, and our own script averages over energy, so counts and shares are approximate.", "A shell's centre is the mean energy of the middle 80% of its filled states, over all its element's atoms, and its marks are the means around their 10% and 90% points. Its count includes its share of the bonds, so a formally empty shell has one too.", "What a shell has below the lowest energy that is counted, as in the 2s bands of N, O and F, is left out, so its count can be short.", "Energies are from the Fermi level, and states are counted down to −12 eV, or −17 for Bi 6s. A shell may have gaps between its marks, so its centre is a mean and needn't be a level. Weight in a distant band can pull a mark far out, and the centre too.", "Densities of states are of both spins, and are converged to about 5%, except beside narrow peaks and in dips. Those at the Fermi level are averaged over about 0.1 eV, so beside a steep edge they take in its tail.", "The rest of the states lies in shells that aren't named, such as most elements' outer s, or in no orbital, as between the atoms. Most metals' empty p shells aren't projected on, so their neighbours' counts and shares take in part of that weight.", "These states are calculated without spin–orbit coupling, which would split Bi 6p.", "The remaining notes are on the crystal's structure and ground state.", "Without a U, r²SCAN can turn an insulating oxide or halide with moments into a metal.", "The magnetic orders were compared without spin–orbit coupling, which is strong on Ru, and can change which is lowest.", "r²SCAN can give a metal moments that are too large, or that the real one lacks, and can choose the wrong order."], "caution": "The crystal's structure or ground state is in some doubt; see the notes after the results.", "values": {"filled_shells": {"Bi 6s": {"electrons_per_atom": 1.8, "centre_eV": -9.69, "lower_mark_eV": -11.6, "upper_mark_eV": -2.4}, "Bi 6p": {"electrons_per_atom": 1.3, "centre_eV": -5.34, "lower_mark_eV": -7.4, "upper_mark_eV": -1.3}, "Ru 4d": {"electrons_per_atom": 5.9, "centre_eV": -3.39, "lower_mark_eV": -7.2, "upper_mark_eV": -0.4}, "O 2p": {"electrons_per_atom": 4.9, "centre_eV": -4.61, "lower_mark_eV": -7.2, "upper_mark_eV": -2.2}}, "states_at_the_fermi_level_per_eV_per_atom": 0.24, "mean_states_per_eV_per_atom_in_ranges_from_the_fermi_level": {"−1.5 to 0 eV": 0.46, "−0.3 to 0 eV": 0.42, "0 to 0.3 eV": 0.25, "0 to 1.5 eV": 0.24}, "shares_at_the_fermi_level_percent": {"Ru 4d": 70, "O 2p": 21, "Bi 6p": 6, "Bi 6s": 1, "the rest": 1}, "states_at_the_fermi_level_per_eV_per_atom_of_its_element": {"Bi 6s": 0.013, "Bi 6p": 0.083, "Ru 4d": 0.93, "O 2p": 0.08}}, "structure": {"origin_choice": 2, "cell": {"a": 10.333}, "sites": [["Bi", "16c", 0, 0, 0], ["Ru", "16d", 0.5, 0.5, 0.5], ["O", "8a", 0.125, 0.125, 0.125], ["O", "48f", 0.4221, 0.125, 0.125]], "relaxed_in": "r²SCAN", "starting_structure": "a calculated one from the Materials Project"}, "ground_state": {"method": "r²SCAN", "program": "our DFT code", "energy_above_hull_meV_per_atom": 8, "magnetic_order": "antiferromagnetic"}, "notes_on_the_results": {"notes": ["Within 1.5 eV of the Fermi level the density of states, per eV and atom and averaged over about 0.1 eV, is highest (0.76) at −1.30 eV. It stays above half of that from −1.53 to −1.07 eV. Within 1.5 eV of the Fermi level it is lowest (0.002) at the upper end of that range.", "The remaining notes are on the crystal's structure and ground state.", "Two compounds that might be among its lowest competing phases, Bi₁₅Ru₁₆O₅₅ (from the Materials Project, space group Cm, with 172 atoms in its primitive cell) and Bi₁₆Ru₁₆O₅₅ (from the Materials Project, space group R-3m, with 174 atoms in its primitive cell), went uncalculated, so the energy above the hull may be too low.", "In its magnetic order, a distortion shifts atoms by up to 0.01 Å, which is averaged out in the structure that is given."]}, "run_times": {"this_property": ["Our DFT code, r²SCAN single point with density of states (22 atoms, 7×7×7 k-mesh, 13×13×13 k-mesh for the density of states, spin-polarised): 2.5 min on 16 vCPUs (AMD EPYC)."]}}